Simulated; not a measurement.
{"formula": "Ba3Zn2Sn2", "space_group": "C2/m", "property": "orbital make-up of the electronic states", "method": {"name": "r²SCAN, with Löwdin's projections of the states", "program": "our DFT code", "known_error": "In our tests on 61 crystals, our DFT code and VASP agreed within 0.05 eV on a centre and 1 point on a share nine times in ten, but another choice of orbitals often changes a share by 10 to 60% of itself, and typically moves a centre by 0.1 eV, or by 0.3 for an early metal's d and 0.7 for a metal's p."}, "notes": ["Our DFT code projects the states on free atoms' orbitals, made orthogonal by Löwdin's method, and our own script averages over energy, so counts and shares are approximate.", "A shell's centre is the mean energy of the middle 80% of its filled states, over all its element's atoms, and its marks are the means around their 10% and 90% points. Its count includes its share of the bonds, so a formally empty shell has one too.", "In our tests against measurement (in arXiv:1505.05245 and arXiv:2007.11150), r²SCAN put the d states of Zn and Cd 1.6 to 3.2 eV too high.", "Energies are from the Fermi level, and states are counted down to −17 eV. A shell may have gaps between its marks, so its centre is a mean and needn't be a level. Weight in a distant band can pull a mark far out, and the centre too.", "Densities of states are of both spins, and are converged to about 5%, except beside narrow peaks and in dips. Those at the Fermi level are averaged over about 0.1 eV, so beside a steep edge they take in its tail.", "The rest of the states lies in shells that aren't named, such as most elements' outer s, or in no orbital, as between the atoms. Most metals' empty p shells aren't projected on, so their neighbours' counts and shares take in part of that weight.", "The empty d shell of Ba is projected on for the shares, and not for the counts.", "The d shell of Ba is wide enough to take in part of the neighbours' states, so its weight at the Fermi level can be too high.", "These states are calculated without spin–orbit coupling, which would split Ba 5p and Sn 5p."], "structure": {"cell": {"a": 12.63, "b": 5.093, "c": 8.254, "beta": 112.2}, "sites": [["Ba", "2a", 0, 0, 0], ["Ba", "4i", 0.1758, 0, 0.6372], ["Zn", "4i", 0.3007, 0, 0.0694], ["Sn", "4i", 0.4786, 0, 0.6679]], "relaxed_in": "r²SCAN", "starting_structure": "a calculated one from the Alexandria database"}, "values": {"filled_shells": {"Ba 5p": {"electrons_per_atom": 6.0, "centre_eV": -14.08, "lower_mark_eV": -14.3, "upper_mark_eV": -13.9}, "Zn 3d": {"electrons_per_atom": 10.0, "centre_eV": -7.41, "lower_mark_eV": -7.6, "upper_mark_eV": -7.2}, "Sn 5s": {"electrons_per_atom": 1.7, "centre_eV": -6.89, "lower_mark_eV": -8.1, "upper_mark_eV": -4.0}, "Sn 5p": {"electrons_per_atom": 3.9, "centre_eV": -1.5, "lower_mark_eV": -4.6, "upper_mark_eV": -0.5}}, "states_at_the_fermi_level_per_eV_per_atom": 0.5, "mean_states_per_eV_per_atom_in_ranges_from_the_fermi_level": {"−1.5 to 0 eV": 0.66, "−0.3 to 0 eV": 0.37, "0 to 0.3 eV": 0.73, "0 to 1.5 eV": 0.66}, "shares_at_the_fermi_level_percent": {"Ba 5d": 47, "Sn 5p": 23, "Sn 5s": 2, "the rest": 28}, "states_at_the_fermi_level_per_eV_per_atom_of_its_element": {"Ba 5d": 0.55, "Zn 3d": 0.004, "Sn 5s": 0.031, "Sn 5p": 0.41}}, "ground_state": {"method": "r²SCAN", "program": "our DFT code", "energy_above_hull_meV_per_atom": 90, "magnetic_order": "none"}, "notes_on_the_results": {"notes": ["Within 1.5 eV of the Fermi level the density of states, per eV and atom and averaged over about 0.1 eV, is highest (1.07) at −0.70 eV. It stays above half of that from −2.08 to −0.48 eV, which reaches beyond those 1.5 eV. Within 1.5 eV of the Fermi level it is lowest (0.32) at −0.25 eV."]}, "run_times": {"this_property": ["Our DFT code, r²SCAN single point with density of states, 2 runs (7 atoms, 320 k-points, 1,764-point k-mesh for the density of states): 34 to 47 s each on 16 vCPUs (AMD EPYC).", "Of these, the runs added for the analysis of the shells (methods run: r²SCAN) used 9.1 vCPU-minutes.", "Of these, the runs added for the analysis of the Fermi level (methods run: r²SCAN) used 13 vCPU-minutes.", "A calculation may also rest on runs that weren't added for it."]}}